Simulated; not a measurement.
{"formula": "TlSrInF6", "space_group": "Imma", "property": "Bader charges", "method": {"name": "r²SCAN, with Bader's analysis of the density", "program": "our DFT code", "known_error": "In our tests on over 100 crystals, our DFT code's and VASP's mean charges of an element differed by 0.01 e in the median, and by about 0.3 e at most, in perchlorates, where our DFT code's match a calculation with all the electrons."}, "notes": ["Sites are numbered by element in the order of the structure's list, and are given only where an element's atoms differ by 0.05 e or more.", "A Bader charge is not an oxidation state: in a salt it's usually smaller, and in an alloy it also counts how the atoms share the space.", "Our own script averages the atoms' charges, and gives any maximum of the density on a bond between two like atoms of a non-metal or metalloid to those atoms.", "The values leave out spin–orbit coupling.", "The remaining notes are on the crystal's structure and ground state.", "Without spin–orbit coupling, the gap in r²SCAN of a halide of Tl or Pb is typically about 10% too narrow."], "structure": {"cell": {"a": 7.853, "b": 7.752, "c": 10.626}, "sites": [["Tl", "4e", 0, 0.25, 0.6404], ["Sr", "4c", 0.25, 0.25, 0.25], ["In", "4a", 0, 0, 0], ["F", "4e", 0, 0.25, 0.0827], ["F", "4e", 0, 0.25, 0.376], ["F", "16j", 0.1852, 0.0342, 0.867]], "relaxed_in": "r²SCAN", "starting_structure": "a calculated one from the Alexandria database"}, "values": {"mean_charges_e": {"Tl": 0.91, "Sr": 1.73, "In": 2.17, "F": -0.8}, "charges_of_unlike_sites_e": {"F1": -0.8, "F2": -0.85, "F3": -0.79}, "mean_basin_volumes_Å3": {"Tl": 33.4, "Sr": 16.9, "In": 11.4, "F": 16.6}}, "ground_state": {"method": "r²SCAN", "program": "our DFT code", "energy_above_hull_meV_per_atom": 83, "magnetic_order": "none"}, "run_times": {"this_property": ["Our DFT code, r²SCAN single point with Bader charges (18 atoms, 5×5×5 k-mesh): 24 s on 4 vCPUs (Intel Xeon)."]}}